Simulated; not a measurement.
{"formula": "AgAu5Zn2", "space_group": "Pbam", "property": "Mössbauer parameters", "of": {"nucleus": "197Au"}, "method": {"name": "r²SCAN", "program": "dft", "known_error": "Those of linear gold(I) were 11 to 38% too small, and those of square-planar gold(III) up to 1.9 mm/s off, most of all where the measured one is near zero."}, "notes": ["Spin–orbit coupling is left out, which can move the gradients at and beside Au. In our tests it moved some heavy elements' by next to nothing, and Bi's in Bi₂Se₃ by over half."], "values": {"sites": {"Au1": {"isomer_shift_mm_per_s": null, "quadrupole_splitting_mm_per_s": -1.03, "Vzz_1e21_V_per_m2": -9.01, "asymmetry": 0.72, "Vzz_axis": "at 54° to its shortest bond (to Ag)"}, "Au2": {"isomer_shift_mm_per_s": null, "quadrupole_splitting_mm_per_s": -0.98, "Vzz_1e21_V_per_m2": -9.18, "asymmetry": 0.16, "Vzz_axis": "at 36° to its shortest bond (to Au)"}, "Au3": {"isomer_shift_mm_per_s": null, "quadrupole_splitting_mm_per_s": -1.0, "Vzz_1e21_V_per_m2": -9.02, "asymmetry": 0.53, "Vzz_axis": "along c"}}}, "structure": {"cell": {"a": 5.693, "b": 11.412, "c": 4.093}, "sites": [["Ag", "2a", 0, 0, 0], ["Au", "2c", 0, 0.5, 0], ["Au", "4g", 0.0045, 0.2492, 0], ["Au", "4h", 0.2427, 0.8787, 0.5], ["Zn", "4h", 0.2427, 0.6282, 0.5]], "relaxed_in": "r²SCAN", "starting_structure": "a calculated one from the Alexandria database"}, "ground_state": {"method": "r²SCAN", "program": "dft", "energy_above_hull_meV_per_atom": 29, "magnetic_order": "none"}, "notes_on_the_results": {"notes": ["The parameters are for atoms at rest. Velocities are for the γ ray of 77.3 keV. The splitting has the sign of eQVzz, for the ground level's tabulated quadrupole moment Q of +547 mb (Stone, IAEA, INDC(NDS)-0833, 2021). A site's number counts its element's sites in the structure's order.", "At Au1 the isomer shift comes out as +0.61 mm/s.", "At Au2 the isomer shift comes out as +0.38 mm/s.", "At Au3 the isomer shift comes out as +0.65 mm/s.", "By Löwdin's projections in the DFT code, Au1's d orbitals hold 9.78 electrons, and dxy + dx²−y² − (dxz + dyz)/2 − dz² is +0.01, with z along the axis of Vzz; Au2's d orbitals hold 9.78 electrons, and dxy + dx²−y² − (dxz + dyz)/2 − dz² is +0.01, with z along the axis of Vzz; Au3's d orbitals hold 9.78 electrons, and dxy + dx²−y² − (dxz + dyz)/2 − dz² is +0.01, with z along the axis of Vzz. These counts move charge from anions to cations, so they compare only between sites with like neighbours, and to about 0.03 electron. A positive imbalance makes Vzz more positive, but uneven p orbitals, which aren't counted, often outweigh it.", "The isomer shift is against a source in Pt, from the density at the nucleus by a straight line that is fitted to the measured shifts of 12 sites. It misses those by nearly a fifth of their range, so the shift isn't given as a value."]}, "run_times": {"this_property": ["r²SCAN single point with electric field gradients (16 atoms, 704 k-points): 2.8 min on 4 vCPUs (Intel Xeon).", "r²SCAN single point with electric field gradients on a coarser k-mesh as a check (16 atoms, 324 k-points): 57 s on 4 vCPUs (Intel Xeon).", "r²SCAN single point (16 atoms, 324 k-points): 20 s on 16 vCPUs (AMD EPYC).", "Together these used 20 vCPU-minutes."]}}